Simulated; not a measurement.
{"formula": "V3TeI4Cl3", "space_group": "Cm", "property": "band gap", "method": {"name": "HSE06, without phonons or spin–orbit coupling", "program": "dft", "known_error": "In our tests on 44 magnetic insulators of 3d metals, HSE06 missed the measured gap, mostly an edge of absorption, by 0.7 eV on average, and was usually too wide."}, "notes": ["Spin–orbit coupling, which is left out, may narrow this gap.", "In our tests on 207 iodides, it took 0.2 eV off the gap in the median, and up to 0.5.", "HSE06 can hold up moments and open a false gap in a compound that is really a metal, as many with one d electron or a mixed valence are.", "HSE06 with spin–orbit coupling isn't set up here for magnets.", "The remaining notes are on the crystal's structure and ground state.", "The ground state's two gaps alone don't show whether spin–orbit coupling has inverted the bands.", "r²SCAN+U+rVV10 can choose the wrong magnetic order, or give one to a crystal that really has none.", "With a U, an order of the d orbitals can distort a crystal far more than it really does."], "values": {"band_gap_eV": 1.25, "gap_type": "direct", "valence_top_at": "Γ", "conduction_bottom_at": "Γ", "least_direct_gap_eV": 1.25, "band_gap_with_spin_orbit_eV": null, "sizes_of_the_largest_moments_within_atomic_spheres_μB": {"V": 1.93, "Te": 0.19}}, "structure": {"cell": {"a": 13.239, "b": 7.594, "c": 6.43, "beta": 91.08}, "sites": [["V", "2a", 0, 0, 0], ["V", "4b", 0.2272, 0.2217, 0.9991], ["Te", "2a", 0.1557, 0, 0.708], ["I", "2a", 0.6515, 0, 0.7543], ["I", "2a", 0.8218, 0, 0.24], ["I", "4b", 0.4053, 0.2478, 0.7646], ["Cl", "2a", 0.3059, 0, 0.2166], ["Cl", "4b", 0.0782, 0.2244, 0.2079]], "relaxed_in": "r²SCAN+U+rVV10 (U = 1 eV on V)", "starting_structure": "a calculated one, made by putting other elements into a structure from the Materials Project or the Crystallography Open Database and relaxing it with the learned potential PET-OMat"}, "ground_state": {"method": "r²SCAN+U+rVV10", "program": "dft", "energy_above_hull_meV_per_atom": 160, "band_gap_eV": 0.37, "band_gap_with_spin_orbit_eV": 0.16, "magnetic_order": "ferromagnetic"}, "notes_on_the_results": {"notes": ["Both edges belong to the majority spin.", "The remaining notes are on the crystal's structure and ground state.", "The crystal's relaxation began in space group P3m1 with 11 atoms in the primitive cell, and didn't keep that symmetry."]}, "run_times": {"this_property": ["HSE06 single point with band energies (11 atoms, 30 k-points, bands at 5 k-points, spin-polarised): 1.8 min on 16 vCPUs (Intel Xeon)."]}}